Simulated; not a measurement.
{"formula": "Li2SrCdCl6", "space_group": "C2/c", "property": "refractive index and optical absorption", "method": {"name": "r²SCAN+rVV10 by independent particles, moved to HSE06's gap, without excitons, local fields, phonons or spin–orbit coupling", "program": "dft", "known_error": "In our tests on 54 crystals with direct gaps over 1.2 eV, it missed the refractive index measured below the gap by 3% on average, while Abbe numbers were about a quarter too high, and absorption near the edge was often only half the measured."}, "notes": ["The onsets rest on HSE06's gap, which is too narrow in such halides, and leave out excitons, which lower a real edge and so take back part of that error. In our tests on five, that gap lay from 1.5 eV under the measured edge of absorption to 0.3 above it.", "The remaining notes are on the crystal's structure and ground state.", "The gap of a halide in r²SCAN+rVV10 is typically 25 to 35% too narrow, by our tests."], "structure": {"cell": {"a": 12.127, "b": 11.896, "c": 7.016, "beta": 100.7}, "sites": [["Li", "8f", 0.1774, 0.0813, 0.2998], ["Sr", "4e", 0, 0.4002, 0.25], ["Cd", "4e", 0, 0.7877, 0.25], ["Cl", "8f", 0.1223, 0.2342, 0.0898], ["Cl", "8f", 0.1201, 0.4026, 0.6447], ["Cl", "8f", 0.1395, 0.084, 0.6193]], "relaxed_in": "r²SCAN+rVV10", "starting_structure": "a calculated one from the Alexandria database"}, "values": {"refractive_index_at_long_wavelengths": 1.69, "electronic_permittivity": 2.84, "refractive_index_at_589_nm": 1.71, "refractive_index_at_589_nm_by_polarisation": {"nearly perpendicular to the bc plane": 1.7, "along b": 1.7, "at 5° from c": 1.72}, "birefringence_at_long_wavelengths": 0.018, "birefringence_at_589_nm": 0.018, "abbe_number": 43, "onset_of_direct_absorption_at_1_per_μm_eV": 5.61, "onset_above_band_gap_eV": 0.06, "onset_of_direct_absorption_at_10_per_μm_eV": 6.28, "direct_absorption_at_589_nm_per_μm": 0, "efficiency_of_an_ideal_solar_cell_0.5_μm_thick_by_direct_absorption_percent": 0.0}, "ground_state": {"method": "r²SCAN+rVV10", "program": "dft", "energy_above_hull_meV_per_atom": 63, "magnetic_order": "none"}, "notes_on_the_results": {"notes": ["Every transition is moved up by 0.84 eV, which makes the least direct gap 5.57 eV, as in HSE06. That is also its band gap, to within 0.02 eV.", "The transition across r²SCAN+rVV10's least direct gap, at Γ, is allowed: its Kane energy 2|p|²/m is 1.47 eV, as a mean over polarisations.", "Some polarisation reaches 1 per μm at 5.57 eV, and at 5.88 eV all of them do, a spread of 0.31 eV. The first polarisation lies nearly perpendicular to the bc plane and the last at 4° from c, 89° apart.", "Up to 13 eV, the mean ε₂, smoothed by 0.1 eV, has peaks of 1.3 at 7.2 eV, 3.2 at 8.4 eV and 4.2 at 9.6 eV."]}, "run_times": {"this_property": ["HSE06 single point with band energies (20 atoms, 12 k-points, bands at 5 k-points): 28 s on 16 vCPUs (Intel Xeon).", "r²SCAN+rVV10 single point with independent-particle optics (20 atoms, 36 k-points, 179 bands, k·p interpolation between the k-points): 45 s on 16 vCPUs (Intel Xeon).", "r²SCAN+rVV10 single point with independent-particle optics (20 atoms, 36 k-points, 1 k-point for the optics, 62 empty bands): 12 s on 16 vCPUs (Intel Xeon).", "Together these used 23 vCPU-minutes."]}}